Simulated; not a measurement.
{"formula": "Ga3AlO6", "space_group": "R-3", "property": "barrier to an ion's migration", "of": {"ion": "O", "charge": -2, "mechanism": "vacancy", "path": "the easiest that leads in all three directions"}, "method": {"name": "r²SCAN in a supercell, on paths from nudged elastic bands in the learned potential PET-MAD", "program": "The DFT code, with UPET 0.3.1 and ASE 3.30 for the paths", "known_error": "For doubly charged ions in crystals without moments we have compared only four barriers with measurements, which plain r²SCAN missed by 0.1 to 0.3 eV, three of them too low."}, "notes": ["The barrier is the least energy, above the lowest form of one isolated vacancy, at which the hops that were found join into one network in three directions. The energy to make the vacancy, its binding to other defects, and zero-point motion are left out.", "The supercell has 80 atoms and repeats every 9.9 Å, with the crystal's lattice held. The vacancy is made by removing O²⁻, against a uniform background charge, so no polaron goes with it.", "The potential's own figures come from structures that the learned potential PET-MAD relaxed and DFT didn't. The potential was trained on r²SCAN, and has no notion of charge.", "Within one search, any second potential only recalculates the energies, with no atom moved, and its figures aren't given here.", "An element's sites are numbered in the order in which the structure lists them.", "The search follows a limited number of forms and hops, and can miss a lower path.", "Fixed settings of the search for hops, unless a run says otherwise: BFGS relaxes the defect's forms to 0.015 eV/Å or for 150 steps, whichever comes first. Each hop is first relaxed halfway along, in up to 5 of the roomiest ways past the atoms in between. Only hops that may bear on a barrier, and a few more, get a band, by one of those ways. Another way gets one only if its middle lies below that band's top, so a lower way can be missed. A band starts with 5 to 9 images between its ends, and has springs of 1 eV/Å² and the improved tangent. FIRE moves it to 0.3 eV/Å or for 25 steps, and then, with its top image climbing and looser limits for the others, to 0.04 eV/Å or for 80 steps. A band that passes a resting place is split there. A top image that hasn't settled is then moved on its own, by BFGS. A hop is given up if its ends relax to other places, if over 0.12 eV/Å is left on its top image, or if an atom jumps over 2.2 Å between images. In a larger cell BFGS relaxes each form and saddle to 0.01 eV/Å or for 110 steps, with a saddle kept from moving along its band. Any band still running 120 minutes into the search is stopped, and so is any relaxation at 180 minutes.", "Fixed settings of DFT's correction of a hop: it takes up to 10 quasi-Newton steps, which start from the potential's force constants and move no atom over 0.2 Å. They end once the next is predicted to change the energy by under 0.02 eV, or 0.06 after the last that is allowed, and that change is added. A saddle whose first forces reach 0.15 eV/Å (rms) is also tested by a step off it, if any step is left.", "The remaining notes are on the crystal's structure and ground state.", "The gap in r²SCAN is typically 20 to 30% too narrow, by our tests."], "caution": "Some of these results are doubtful; see the notes after them.", "values": {"barrier_in_all_three_directions_eV": 1.68, "hops_calculated_in_DFT": [{"between": "O1 and O1", "length_Å": 2.55, "direction": "along ⟨1 −1 0⟩", "saddle_above_the_lowest_form_eV": 0.93}, {"between": "O2 and O1", "length_Å": 2.75, "saddle_above_the_lowest_form_eV": 1.34}, {"between": "O1 and O1", "length_Å": 2.86, "saddle_above_the_lowest_form_eV": 1.53}, {"between": "O2 and O1", "length_Å": 2.83, "saddle_above_the_lowest_form_eV": 1.62}, {"between": "O2 and O2", "length_Å": 2.8, "saddle_above_the_lowest_form_eV": 1.68}, {"between": "O1 and O1", "length_Å": 2.72, "saddle_above_the_lowest_form_eV": 1.91}, {"between": "O2 and O2", "length_Å": 2.77, "saddle_above_the_lowest_form_eV": 1.98}], "energy_above_the_lowest_form_eV": {"O2": 0.0, "O1": 0.14}, "neighbours_of_the_moving_ion": {"at_the_limiting_saddle": "1 Ga at 1.84 Å and 2 Al at 2.11 to 2.44 Å", "nearest_other_atom_there": "Ga at 2.44 Å", "nearest_Ga_there_had_they_not_moved": "1.71 Å", "nearest_Ga_when_it_is_on_its_lattice_site": "3 at 1.92 to 2.10 Å"}, "by_the_learned_potential_alone": {"barrier_in_all_three_directions_without_size_correction_eV": null, "energies_along_the_limiting_hop_without_size_correction_eV": [0.0, 0.44, 1.33, 1.82, 1.16, 0.38, 0.02], "limiting_hop_bows_by_Å": 0.3}}, "structure": {"cell": {"a": 4.929, "c": 26.675}, "sites": [["Ga", "6c", 0, 0, 0.0737], ["Ga", "6c", 0, 0, 0.1784], ["Ga", "6c", 0, 0, 0.3213], ["Al", "6c", 0, 0, 0.4258], ["O", "18f", 0.001, 0.2994, 0.3759], ["O", "18f", 0.0109, 0.6955, 0.1246]], "relaxed_in": "r²SCAN", "starting_structure": "an ordered model of a disordered alloy, made by putting other elements into a structure from the Materials Project or the Crystallography Open Database and relaxing it with the learned potential PET-OMat"}, "ground_state": {"method": "r²SCAN", "program": "dft", "energy_above_hull_meV_per_atom": 21, "magnetic_order": "none"}, "notes_on_the_results": {"notes": ["As the potential relaxes it in this supercell, without DFT, the vacancy is lowest at O2. It is 0.12 eV higher at O1. As DFT relaxed O1, an atom moved 0.8 Å, so its energy may be another form's.", "The barrier isn't corrected for the strain between the defect and its periodic copies, which is often worth 0.1 eV. The potential's correction, from a cell of 320 atoms (14.4 Å), wasn't applied, since the potential misses r²SCAN's energy for a form or saddle here by over 0.2 eV. By a sum over point charges, the charge's interaction with its copies makes the barrier too high by about 0.6 eV divided by the static permittivity, which wasn't calculated.", "On the potential's vacancy and saddle, r²SCAN found forces of 0.11 eV/Å (rms). Relaxing them in r²SCAN moved atoms by up to 0.06 Å. That took 1 step for the vacancy and 1 step for the saddle.", "Of 18 candidate hops, the potential has a finished band for 9. With no correction for the cell's size, it has the limiting hop's top at 1.82 eV. The lowest hops that this calculation left to the potential are one from O2 to O2, of 2.65 Å along ⟨1 −1 0⟩, with its top at 1.24 eV; one from O2 to O1, of 2.64 Å, at 1.82 eV. Those with no finished band include one from O2 to O2, of 2.88 Å in the ab plane, whose roughly relaxed middle lies at 2.33 eV.", "The easiest path, which crosses the crystal in the ab plane, takes 1.34 eV, by a calculation that rests partly on structures which only the potential relaxed.", "The potential's own barrier has no value, since the vacancy's forms shift against each other by 1.40 eV between supercells of 80 and 320 atoms. Taken as they stand, its energies give 1.82 eV in this supercell."]}, "run_times": {"this_property": ["The learned potential PET-MAD, relaxations and nudged elastic bands for a vacancy's hops, then single points of the smaller cell in PET-OMat (79 atoms, at least 9 paths, minima and saddles relaxed again with 319 atoms): 5.9 min on 16 vCPUs (Intel Xeon).", "The learned potential PET-MAD, finite-difference Hessian to precondition DFT's steps, 9 runs (79 atoms): 47 to 66 s each on 4 vCPUs (AMD EPYC), summing to 8.2 min.", "r²SCAN single point, 24 runs (79 atoms, 1 k-point, charged cell): 15 to 26 s each on 4 vCPUs (AMD EPYC), summing to 7.6 min.", "Together these used 2.6 vCPU-hours."]}}